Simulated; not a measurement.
{"formula": "Rb2Ag2NpSe4", "space_group": "C2/m", "property": "a calculation that gave no result", "of": {"calculation": "the phonons' Boltzmann equation", "settings": {"functional": "r2SCAN", "temperature": 300, "grain": 100}}, "method": {"name": "the phonons' Boltzmann equation, for the crystal as relaxed in r²SCAN+rVV10", "program": "dft"}, "notes": ["The remaining notes are on the crystal's structure and ground state.", "A partly filled 5f shell has several states in r²SCAN, and a calculation can end in one that is up to 0.1 eV per atom above the lowest, with another gap and another ranking of the magnetic orders.", "The ground state's moments on neptunium are the spins alone, without the orbital moments that spin–orbit coupling brings. The real moments on neptunium, and their order, may be quite different, or they may vanish.", "r²SCAN puts the filled 5f levels of neptunium too high and the empty ones too low, so the real gap may be much wider than r²SCAN's.", "r²SCAN+rVV10 can choose the wrong magnetic order, or give one to a crystal that really has none."], "structure": {"cell": {"a": 15.424, "b": 4.244, "c": 8.103, "beta": 109.83}, "sites": [["Rb", "4i", 0.1344, 0, 0.5702], ["Ag", "4i", 0.3176, 0, 0.0171], ["Np", "2a", 0, 0, 0], ["Se", "4i", 0.1919, 0, 0.192], ["Se", "4i", 0.4888, 0, 0.2341]], "relaxed_in": "r²SCAN+rVV10", "starting_structure": "a calculated one from the Alexandria database"}, "ground_state": {"method": "r²SCAN+rVV10", "program": "dft", "energy_above_hull_meV_per_atom": 0, "magnetic_order": "antiferromagnetic"}, "notes_on_the_results": {"notes": ["The conductivity isn't settled, since in 2 of the first 2 pairs of displaced supercells the electrons settled with other magnetic moments than the crystal's at rest."]}, "run_times": {"this_calculation": ["Drawing of randomly displaced supercells: 2 s on 4 vCPUs (Intel Xeon).", "r²SCAN+rVV10 single point, with its SCF unconverged, 3 runs (4 k-points, spin-polarised): from 25 min (54 atoms) to 39 min (90 atoms) on 16 vCPUs, summing to 95 min.", "r²SCAN+rVV10 single point, 3 runs (4 k-points, spin-polarised): from 70 min (54 atoms) to 4.4 h (90 atoms) on 32 vCPUs (Intel Xeon), summing to 9.9 h.", "r²SCAN+rVV10 single point (54 atoms, 4 k-points, spin-polarised): 13 min on 16 vCPUs (Intel Xeon).", "Together these used 346 vCPU-hours."]}}